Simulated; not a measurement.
{"formula": "ScFe2CP", "space_group": "Cmcm", "property": "band gap", "method": {"name": "HSE06, without phonons or spin–orbit coupling", "program": "dft", "known_error": "In our tests HSE06 closed several narrow gaps, of up to 0.3 eV, and an optical one of 0.75 eV. A zero can also be false where the real crystal has a lower symmetry."}, "notes": ["The run keeps the crystal's symmetry, so it could miss a gap that needs orbitals or charges to order.", "The remaining notes are on the crystal's structure and ground state.", "r²SCAN puts the magnetic metals Cr, Fe and Co too low in energy beside many of their compounds, so one that has been made can seem unstable, most of all where that element is among its competing phases.", "r²SCAN can give a metal moments that are too large, or that the real one lacks, and can choose the wrong order."], "structure": {"cell": {"a": 3.389, "b": 10.692, "c": 6.67}, "sites": [["Sc", "4c", 0, 0.4654, 0.25], ["Fe", "8f", 0, 0.1642, 0.052], ["C", "4a", 0, 0, 0], ["P", "4c", 0, 0.738, 0.25]], "relaxed_in": "r²SCAN", "starting_structure": "a calculated one from the Alexandria database"}, "values": {"band_gap_eV": 0.0}, "ground_state": {"method": "r²SCAN", "program": "dft", "energy_above_hull_meV_per_atom": 72, "band_gap_eV": 0.0, "magnetic_order": "antiferromagnetic"}, "notes_on_the_results": {"notes": ["The bands touch, cross or nearly do, so any gap is under 0.05 eV.", "The band edges aren't followed once the gap has closed, so how far the bands overlap or have crossed is unknown."]}, "run_times": {"this_property": ["HSE06 single point with band energies (20 atoms, 72 k-points, bands at 12 k-points, spin-polarised): 2.4 min on 16 vCPUs (AMD EPYC).", "HSE06 single point (20 atoms, 72 k-points, spin-polarised): 87 s on 16 vCPUs (AMD EPYC).", "Together these used 61 vCPU-minutes."]}}